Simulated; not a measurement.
{"formula": "TiGeTe", "space_group": "P4/nmm", "property": "relaxed structure and formation energy", "method": {"name": "r²SCAN+rVV10", "program": "dft", "known_error": "On layered crystals in our tests, it missed measured formation enthalpies by 0.08 eV per atom and volumes by 1.9% on average. Its competing phases and elements may have used any of our builds. Put on one zero, their energies agreed within 0.13 meV per atom in nine of ten, but about one magnetic run in fifty ended in another state."}, "notes": ["The values with spin–orbit coupling rest on a further run, with no atom moved. All the others leave it out.", "The hull is built from a list of measured and predicted phases of these elements, in the same method. Most of those were relaxed by a learned potential and then loosely by DFT, which in a few left the potential's cell as it was.", "In our tests the cohesive energies of 22 transition metals missed by 0.4 eV per atom on average, and a compound carries its elements' errors in proportion.", "The states at the Fermi level are averaged over about 0.1 eV.", "The formation energy is relative to ω-Ti (lower in r²SCAN+rVV10 than its usual form), diamond Ge and trigonal Te.", "Our list of phases has no other structure of this formula, so none was compared."], "structure": {"origin_choice": 2, "cell": {"a": 3.633, "c": 9.433}, "sites": [["Ti", "2c", 0.25, 0.25, 0.2154], ["Ge", "2a", 0.75, 0.25, 0], ["Te", "2c", 0.25, 0.25, 0.6545]], "relaxed_in": "r²SCAN+rVV10", "before_relaxation": {"source": "a calculated one from the Open Quantum Materials Database", "space_group": "P4/nmm", "origin_choice": 2, "cell": {"a": 3.682, "c": 9.02}, "sites": [["Ti", "2c", 0.25, 0.25, 0.2263], ["Ge", "2a", 0.75, 0.25, 0], ["Te", "2c", 0.25, 0.25, 0.6444]]}}, "values": {"formation_energy_eV_per_atom": -0.646, "energy_above_hull_meV_per_atom": 0, "cohesive_energy_eV_per_atom": 4.47, "band_gap_eV": 0.0, "states_at_fermi_level_per_eV_per_atom": 0.25, "unenhanced_sommerfeld_coefficient_mJ_per_K2_per_mol_of_atoms": 0.59, "density_g_per_cm3": 6.62, "volume_Å3_per_atom": 20.75, "magnetic_order": "none", "formation_energy_with_spin_orbit_eV_per_atom": -0.643, "band_gap_with_spin_orbit_eV": 0.0, "states_at_fermi_level_with_spin_orbit_per_eV_per_atom": 0.25, "dimensions_of_bonding": 2, "is_polar": false, "nearest_neighbours_Å": {"Ge–Ge": 2.57, "Ti–Ge": 2.73, "Ti–Te": 2.85}, "neighbours": {"Ti": "4 Ge at 2.73 Å and 4 Te at 2.85 Å", "Ge": "4 Ge at 2.57 Å and 4 Ti at 2.73 Å", "Te": "4 Ti at 2.85 Å"}, "shortest_distances_of_other_pairs_Å": {"Ti–Ti": 3.63}, "lowest_mixture_of_other_formulas": [{"formula": "TiTe2", "space_group": "P-3m1", "share_of_atoms": 0.5, "formation_energy_eV_per_atom": -0.83, "structure_is_from": "the Materials Project"}, {"formula": "Ti5Ge4", "space_group": "Pnma", "share_of_atoms": 0.3, "formation_energy_eV_per_atom": -0.764, "structure_is_from": "the Materials Project"}, {"formula": "Ge", "share_of_atoms": 0.2}], "energy_above_that_mixture_meV_per_atom": -2}, "notes_on_the_results": {"notes": ["DFT reaches this structure both by itself and after a learned potential has taken the relaxation's first steps. No distortion of lower symmetry was looked for, except any that an order of spins or orbitals brings, so the crystal may be unstable against one.", "Through its 4 Te, Ti shares edges with 4 Ti, and corners with 4 Ti (Ti–Te–Ti 129°). That count leaves out Ge.", "The strongest bonds, judged by their lengths, form layers, and the shortest contact between those is Te–Te at 3.88 Å.", "The relaxed crystal is itself among the listed phases, one built by analogy with a form of HfGeTe.", "No lower state came from starting with parallel spins.", "It has no gap, as the valence and conduction bands overlap, by at least 0.45 eV.", "With spin–orbit coupling it has no gap, as the valence and conduction bands overlap by at least 0.39 eV. Without it there is none, as they overlap by at least 0.45 eV. The two overlaps come from different k-points, so a change in them needn't all be the coupling's."]}, "run_times": {"relaxation_and_ground_state": ["The learned potential PET-MAD, first guess at the structure, which DFT may not use (6 atoms): 11 s on 4 vCPUs (AMD EPYC).", "r²SCAN+rVV10 single point, 5 runs (6 atoms): from 8 s (72 k-points, spin-polarised) to 12 s (256 k-points, spin-polarised, light settings) on 4 vCPUs (AMD EPYC), summing to 49 s.", "r²SCAN+rVV10 relaxation, 4 runs (6 atoms): from 10 s (128 k-points, 5 steps) to 17 s (300 k-points, 7 steps) on 4 vCPUs (AMD EPYC), summing to 55 s.", "r²SCAN+rVV10 relaxation (6 atoms, 726 k-points, 6 steps): 11 s on 16 vCPUs (AMD EPYC).", "r²SCAN+rVV10 single point with band energies, 2 runs (6 atoms, 384 k-points): 7 s (bands at 178 k-points) and 10 s (bands at 548 k-points) on 16 vCPUs (AMD EPYC).", "r²SCAN+rVV10 single point with band energies, 2 runs (6 atoms, 384 k-points): 8 s (bands at 10 k-points) and 9 s (bands at 31 k-points) on 4 vCPUs (AMD EPYC).", "r²SCAN+rVV10 single point with density of states (6 atoms, 144 k-points, 1,152-point k-mesh for the density of states): 15 s on 4 vCPUs (AMD EPYC).", "r²SCAN+rVV10+SOC single point with density of states (6 atoms, 144 k-points, 1,152-point k-mesh for the density of states): 18 s on 16 vCPUs (Intel Xeon).", "r²SCAN+rVV10+SOC single point with band energies (6 atoms, 144 k-points, bands at 13 k-points): 7 s on 16 vCPUs (AMD EPYC).", "Together these used 24 vCPU-minutes."]}}